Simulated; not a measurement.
{"formula": "NaTl2AcBr6", "space_group": "P2_1/c", "property": "Bader charges", "method": {"name": "r²SCAN+rVV10, with Bader's analysis of the density", "program": "our DFT code", "known_error": "In our tests on over 100 crystals, our DFT code's and VASP's mean charges of an element differed by 0.01 e in the median, and by about 0.3 e at most, in perchlorates, where our DFT code's match a calculation with all the electrons."}, "notes": ["A Bader charge is not an oxidation state: in a salt it's usually smaller, and in an alloy it also counts how the atoms share the space.", "Our own script averages the atoms' charges, and gives any maximum of the density on a bond between two like atoms of a non-metal or metalloid to those atoms.", "The values leave out spin–orbit coupling.", "The remaining notes are on the crystal's structure and ground state.", "Without spin–orbit coupling, the gap in r²SCAN+rVV10 of a halide of Tl or Pb is typically about 10% too narrow.", "With spin–orbit coupling a gap in r²SCAN+rVV10 is usually too narrow, so it needn't be nearer the real one than the gap without."], "structure": {"cell": {"a": 7.466, "b": 8.328, "c": 13.193, "beta": 122.74}, "sites": [["Na", "2a", 0, 0, 0], ["Tl", "4e", 0.2061, 0.0957, 0.746], ["Ac", "2d", 0.5, 0, 0.5], ["Br", "4e", 0.1069, 0.186, 0.4424], ["Br", "4e", 0.2657, 0.6834, 0.4398], ["Br", "4e", 0.3751, 0.0364, 0.2418]], "relaxed_in": "r²SCAN+rVV10", "starting_structure": "a calculated one from the Alexandria database"}, "values": {"mean_charges_e": {"Na": 0.88, "Tl": 0.7, "Ac": 2.16, "Br": -0.74}, "mean_basin_volumes_Å3": {"Na": 9.5, "Tl": 32.1, "Ac": 25.1, "Br": 41.0}}, "ground_state": {"method": "r²SCAN+rVV10", "program": "our DFT code", "energy_above_hull_meV_per_atom": 61, "magnetic_order": "none"}, "run_times": {"this_property": ["Our DFT code, r²SCAN+rVV10 single point with Bader charges (20 atoms, 60 k-points): 43 s on 16 vCPUs (Intel Xeon)."]}}